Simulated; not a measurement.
{"formula": "Sm2(Se2O5)2(SeO3)", "space_group": "P2_1/c", "property": "relaxed structure and formation energy", "method": {"name": "r²SCAN+rVV10", "program": "our DFT code", "known_error": "On layered crystals in our tests, it missed measured formation enthalpies by 0.08 eV per atom and volumes by 1.9% on average. Its competing phases and elements may have used any of our builds. Put on one zero, their energies agreed within 0.13 meV per atom in nine of ten, but about one magnetic run in fifty ended in another state."}, "notes": ["The hull is built from a list of measured and predicted phases of these elements, in the same method. Most of those were relaxed by a learned potential and then loosely by DFT, which in a few left the potential's cell as it was.", "A label such as Sm1 counts that element's sites, in the structure's order.", "The formation energy is relative to rhombohedral Sm, trigonal Se and O₂ molecules.", "Our list of phases has no other structure of this formula, so none was compared.", "Sm is calculated as trivalent, with its 4f electrons held in the core, so their moment and levels are left out. Its PAW file is pslibrary's, regenerated with an added f projector that was set by agreement with VASP.", "Holding 4f in the core leaves false steps in formation energy from one lanthanide to the next. In our tests against measurement, and relative to La₂O₃, the sesquioxides in plain r²SCAN are bound too weakly by 0.4 eV for each Pr, 0.25 for Nd and 0.1 for Sm, and too strongly by up to 0.1 for Tb to Er and 0.2 for Tm. Gd's and Lu's, with 4f in the valence, are 0.15 and 0.2 too weak on that scale. The steps are smaller in alloys. The energy above the hull mostly cancels these steps. A frozen 4f shell overstates the lanthanides' contraction. In our r²SCAN tests against measured cells, insulators' volumes were typically 2% too large with Pr or Nd and 1 to 2% too small with Dy to Tm, against 0.5% too large with Y, La or Lu. Sm's empty 4f level may really lie below the conduction band, and narrow the gap.", "The gap in r²SCAN+rVV10 is usually too narrow, unless a real 4f level lies inside it."], "structure": {"cell": {"a": 9.931, "b": 10.144, "c": 12.819, "beta": 112.38}, "sites": [["Sm", "4e", 0.06, 0.1771, 0.4212], ["Sm", "4e", 0.1839, 0.7396, 0.4099], ["Se", "4e", 0.1071, 0.0875, 0.725], ["Se", "4e", 0.1569, 0.0598, 0.1802], ["Se", "4e", 0.3554, 0.7332, 0.1959], ["Se", "4e", 0.3642, 0.0842, 0.0395], ["Se", "4e", 0.4217, 0.0196, 0.6032], ["O", "4e", 0.0123, 0.5658, 0.9145], ["O", "4e", 0.0195, 0.6692, 0.7373], ["O", "4e", 0.0522, 0.178, 0.0917], ["O", "4e", 0.0946, 0.5718, 0.2642], ["O", "4e", 0.1826, 0.7441, 0.0973], ["O", "4e", 0.2054, 0.1196, 0.3096], ["O", "4e", 0.2028, 0.1291, 0.9443], ["O", "4e", 0.2888, 0.1294, 0.5602], ["O", "4e", 0.3323, 0.0961, 0.1704], ["O", "4e", 0.3394, 0.7281, 0.8154], ["O", "4e", 0.3576, 0.5786, 0.5173], ["O", "4e", 0.3632, 0.5569, 0.212], ["O", "4e", 0.3729, 0.6043, 0.0102]], "relaxed_in": "r²SCAN+rVV10", "before_relaxation": {"source": "a calculated one from the Materials Project", "space_group": "P2_1/c", "cell": {"a": 10.075, "b": 10.289, "c": 12.88, "beta": 112.31}, "sites": [["Sm", "4e", 0.0622, 0.1786, 0.4199], ["Sm", "4e", 0.1804, 0.7442, 0.4097], ["Se", "4e", 0.1039, 0.0826, 0.7266], ["Se", "4e", 0.1554, 0.0665, 0.179], ["Se", "4e", 0.3502, 0.7313, 0.1956], ["Se", "4e", 0.3609, 0.079, 0.0394], ["Se", "4e", 0.4165, 0.019, 0.6027], ["O", "4e", 0.0151, 0.561, 0.9119], ["O", "4e", 0.0192, 0.6674, 0.7359], ["O", "4e", 0.0543, 0.1847, 0.0909], ["O", "4e", 0.0894, 0.574, 0.2672], ["O", "4e", 0.1789, 0.7379, 0.0977], ["O", "4e", 0.2056, 0.1264, 0.3081], ["O", "4e", 0.2056, 0.1317, 0.944], ["O", "4e", 0.2838, 0.1261, 0.5601], ["O", "4e", 0.3298, 0.0974, 0.1691], ["O", "4e", 0.3352, 0.7309, 0.8155], ["O", "4e", 0.3443, 0.5819, 0.5175], ["O", "4e", 0.3637, 0.557, 0.2134], ["O", "4e", 0.3692, 0.6041, 0.0105]]}}, "values": {"formation_energy_eV_per_atom": -1.688, "energy_above_hull_meV_per_atom": 0, "band_gap_eV": 4.11, "gap_is_direct": false, "least_direct_gap_eV": 4.12, "density_g_per_cm3": 5.03, "volume_Å3_per_atom": 14.93, "magnetic_order_without_4f_moments": "none", "dimensions_of_bonding": 2, "is_polar": false, "nearest_neighbours_Å": {"Se–O": 1.65, "Sm–O": 2.32}, "neighbours": {"Sm1": "9 O at 2.34 to 2.72 Å", "Sm2": "8 O at 2.32 to 2.62 Å", "Se1, Se2, Se3, Se4 and Se5": "3 O at 1.65 to 1.87 Å", "O1": "1 Se at 1.74 Å and 3 Sm (1 at 2.50, 1 at 2.62 and 1 at 2.72 Å)", "O2, O3, O4 and O5": "1 Se at 1.70 to 1.72 Å and 2 Sm at 2.38 to 2.66 Å", "O6, O7, O8, O10, O11 and O13": "1 Se at 1.65 to 1.67 Å and 1 Sm at 2.32 to 2.46 Å", "O9 and O12": "2 Se at 1.80 to 1.87 Å (110 to 123° apart)"}, "shortest_distances_of_other_pairs_Å": {"Sm–Sm": 3.91}, "lowest_mixture_of_other_formulas": [{"formula": "Sm2(SeO3)3", "space_group": "P-1", "share_of_atoms": 0.7, "formation_energy_eV_per_atom": -2.075, "structure_is_from": "the Materials Project"}, {"formula": "SeO2", "space_group": "P4_2/mbc", "share_of_atoms": 0.3, "formation_energy_eV_per_atom": -0.753, "structure_is_from": "the Materials Project"}], "energy_above_that_mixture_meV_per_atom": -10}, "notes_on_the_results": {"notes": ["DFT reaches this structure both by itself and after a learned potential has taken the relaxation's first steps. No distortion of lower symmetry was looked for, except any that an order of spins or orbitals brings, so the crystal may be unstable against one.", "Through its 9 O, Sm1 shares a face with 1 Sm, edges with 2 Sm and 1 Se, and corners with 1 Sm and 7 Se. Through its 8 O, Sm2 shares a face with 1 Sm, edges with 1 Sm and 1 Se, and corners with 1 Sm and 6 Se. Through its 3 O, Se1 shares edges with 2 Sm, and corners with 3 Sm. Through their 3 O, Se2 and Se3 each share corners with 3 Sm and 1 Se (Se–O–Se 110 to 123°). Through their 3 O, Se4 and Se5 each share corners with 2 Sm and 1 Se (Se–O–Se 110 to 123°).", "The strongest bonds, judged by their lengths, form layers, and the shortest contact between those is O–O at 2.85 Å.", "The relaxed crystal is itself among the listed phases, one from the Materials Project, and the Materials Project or the COD lists a sample in its space group.", "No moments survive from a start with parallel spins.", "The band gap is indirect, from the zone-boundary point k = (0.5, 0, 0) to a point near k = (0.5, 0, −0.33). At their nearest, the two edges' k-points lie 0.18 Å⁻¹ apart. The least direct gap lies at the zone-boundary point k = (0.5, 0, 0). Here k is in the reciprocal axes of the conventional cell."]}, "run_times": {"relaxation_and_ground_state": ["The learned potential PET-OMat, first guess at the structure, which DFT may not use (80 atoms): 19 s on 4 vCPUs (Intel Xeon).", "Our DFT code, r²SCAN+rVV10 single point, 2 runs (80 atoms, 12 k-points, spin-polarised): 57 to 84 s each on 16 vCPUs (Intel Xeon).", "Our DFT code, r²SCAN+rVV10 relaxation, 4 runs (80 atoms): from 41 s (36 k-points, 2 steps) to 96 s (12 k-points, 12 steps) on 16 vCPUs (Intel Xeon), summing to 4.2 min.", "Our DFT code, r²SCAN+rVV10 single point with band energies, 2 runs (80 atoms, 12 k-points): 58 s (bands at 21 k-points) and 1.8 min (bands at 39 k-points) on 16 vCPUs (Intel Xeon).", "Together these used 2.5 vCPU-hours."]}}